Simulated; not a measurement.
{"formula": "SrY2Ir2", "space_group": "I4/mmm", "property": "relaxed structure and formation energy", "method": {"name": "r²SCAN", "program": "our DFT code", "known_error": "On alloys and other crystals with few anions or none in our tests, it missed measured formation enthalpies by 0.05 eV per atom and volumes by 1.5% on average. Its competing phases and elements may have used any of our builds. Put on one zero, their energies agreed within 0.13 meV per atom in nine of ten, but about one magnetic run in fifty ended in another state."}, "notes": ["A learned potential took the relaxation's first steps, and DFT finished it. No distortion of lower symmetry was looked for, except any that an order of spins or orbitals brings, so the crystal may be unstable against one.", "The values with spin–orbit coupling rest on a further run, with no atom moved. All the others leave it out. In our tests on six compounds, our DFT code and VASP differed by 0.01 eV per atom on average in the coupling's effect on the formation energy.", "The hull is built from a list of measured and predicted phases of these elements, in the same method. Most of those were relaxed by a learned potential and then loosely by DFT, which in a few left the potential's cell as it was.", "In our tests the cohesive energies of 22 transition metals missed by 0.4 eV per atom on average, and a compound carries its elements' errors in proportion.", "The states at the Fermi level are averaged over about 0.1 eV.", "The formation energy is relative to fcc Sr (ferromagnetic in r²SCAN, unlike the real metal; the moments lower that metal by about 8 meV per Sr atom), hcp Y (ferromagnetic in r²SCAN, unlike the real metal; the moments lower that metal by about 40 meV per Y atom) and fcc Ir.", "Our list of phases has no other structure of this formula, so none was compared."], "values": {"formation_energy_eV_per_atom": -0.615, "energy_above_hull_meV_per_atom": 83, "cohesive_energy_eV_per_atom": 5.47, "band_gap_eV": 0.0, "states_at_fermi_level_per_eV_per_atom": 0.33, "unenhanced_sommerfeld_coefficient_mJ_per_K2_per_mol_of_atoms": 0.78, "density_g_per_cm3": 8.39, "volume_Å3_per_atom": 25.73, "magnetic_order": "none", "formation_energy_with_spin_orbit_eV_per_atom": -0.59, "band_gap_with_spin_orbit_eV": 0.0, "states_at_fermi_level_with_spin_orbit_per_eV_per_atom": 0.33, "dimensions_of_bonding": 3, "is_polar": false, "nearest_neighbours_Å": {"Ir–Ir": 2.55, "Y–Ir": 2.87, "Sr–Ir": 3.54}, "neighbours": {"Sr": "8 Ir at 3.54 Å and 8 Y at 3.76 Å", "Y": "4 Ir at 2.87 Å, 4 Y at 3.30 Å and 4 Sr at 3.76 Å [distorted cuboctahedron]", "Ir": "1 Ir at 2.55 Å, 4 Y at 2.87 Å and 4 Sr at 3.54 Å"}, "lowest_mixture_of_other_formulas": [{"formula": "Y4Ir3", "space_group": "R-3m", "share_of_atoms": 0.607, "formation_energy_eV_per_atom": -0.859, "structure_is_from": "Alexandria"}, {"formula": "Sr6Ir", "space_group": "Pnma", "share_of_atoms": 0.233, "formation_energy_eV_per_atom": -0.158, "structure_is_from": "Alexandria"}, {"formula": "YIr2", "space_group": "Fd-3m", "share_of_atoms": 0.16, "formation_energy_eV_per_atom": -0.872, "structure_is_from": "the Materials Project"}], "energy_above_that_mixture_meV_per_atom": 83}, "structure": {"cell": {"a": 4.666, "c": 11.816}, "sites": [["Sr", "2a", 0, 0, 0], ["Y", "4d", 0, 0.5, 0.25], ["Ir", "4e", 0, 0, 0.392]], "relaxed_in": "r²SCAN", "before_relaxation": {"source": "a calculated one from the Alexandria database", "space_group": "I4/mmm", "cell": {"a": 4.682, "c": 11.915}, "sites": [["Sr", "2a", 0, 0, 0], ["Y", "4d", 0, 0.5, 0.25], ["Ir", "4e", 0, 0, 0.392]]}}, "notes_on_the_results": {"notes": ["No lower state came from starting with parallel spins."]}, "run_times": {"relaxation_and_ground_state": ["The learned potential PET-MAD, first guess at the structure, which DFT may not use (5 atoms): 9 s on 4 vCPUs (AMD EPYC).", "Our DFT code, r²SCAN single point, 5 runs (5 atoms): from 5 s (243 k-points, light settings) to 14 s (75 k-points, spin-polarised) on 4 vCPUs, summing to 41 s.", "Our DFT code, r²SCAN relaxation (5 atoms, 288 k-points, 6 steps): 8 s on 4 vCPUs (AMD EPYC).", "Our DFT code, r²SCAN single point with band energies (5 atoms, 400 k-points, bands at 153 k-points): 10 s on 4 vCPUs (Intel Xeon).", "Our DFT code, r²SCAN single point with density of states (5 atoms, 147 k-points, 1,176-point k-mesh for the density of states): 17 s on 4 vCPUs (Intel Xeon).", "Our DFT code, r²SCAN+SOC single point with density of states (5 atoms, 147 k-points, 1,176-point k-mesh for the density of states): 9 s on 16 vCPUs (AMD EPYC).", "Together these used 8.1 vCPU-minutes."]}}